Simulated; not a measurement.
{"formula": "RbBiVI6", "space_group": "P312", "property": "refractive index and optical absorption", "method": {"name": "r²SCAN+U+rVV10 by independent particles, moved to HSE06's gap, without excitons, local fields, phonons or spin–orbit coupling", "program": "dft", "known_error": "We have no test on magnets, and in our tests on 54 other crystals with direct gaps over 1.2 eV, it missed the refractive index measured below the gap by 3% on average."}, "notes": ["In a magnet one shift for all transitions is crude, and those within an ion's own shell, which colour many such crystals, are missing. If p, d or f levels of Bi and I form a band edge, spin–orbit coupling mixes them, which can brighten a weak or forbidden transition, though not one that parity forbids.", "The onsets share the error of HSE06's gap. In our tests on 44 magnetic insulators of 3d metals, HSE06 missed the measured gap, mostly an edge of absorption, by 0.7 eV on average, and was usually too wide.", "The remaining notes are on the crystal's structure and ground state.", "In our tests on five chlorides and bromides, the gap in r²SCAN with a U was up to 1.5 eV too narrow.", "With spin–orbit coupling a gap in r²SCAN+U+rVV10 is usually too narrow, so it needn't be nearer the real one than the gap without.", "r²SCAN+U+rVV10 can choose the wrong magnetic order, or give one to a crystal that really has none."], "caution": "Some of these results are doubtful; see the notes after them.", "values": {"refractive_index_at_long_wavelengths": 2.16, "electronic_permittivity": 4.67, "refractive_index_at_589_nm": 2.3, "refractive_index_at_589_nm_by_polarisation": {"across c": 2.34, "along c": 2.22}, "birefringence_at_long_wavelengths": 0.089, "birefringence_at_589_nm": 0.124, "abbe_number": 10, "onset_of_direct_absorption_at_1_per_μm_eV": 3.12, "onset_above_band_gap_eV": 0.09, "onset_of_direct_absorption_at_10_per_μm_eV": 3.86, "direct_absorption_at_589_nm_per_μm": 0, "efficiency_of_an_ideal_solar_cell_0.5_μm_thick_by_direct_absorption_percent": 3.3}, "structure": {"cell": {"a": 7.684, "c": 7.74}, "sites": [["Rb", "1a", 0, 0, 0], ["Bi", "1d", "1/3", "2/3", 0.5], ["V", "1f", "2/3", "1/3", 0.5], ["I", "6l", 0.3796, 0.0208, 0.2787]], "relaxed_in": "r²SCAN+U+rVV10 (U = 1 eV on V)", "starting_structure": "a calculated one from the Alexandria database"}, "ground_state": {"method": "r²SCAN+U+rVV10", "program": "dft", "energy_above_hull_meV_per_atom": 48, "magnetic_order": "antiferromagnetic", "kind_of_order_is_decided_in_this_method": false}, "notes_on_the_results": {"notes": ["Every transition is moved up by 0.60 eV, which makes the least direct gap 3.04 eV, as in HSE06. That is also its band gap, to within 0.02 eV.", "The transition across r²SCAN+U+rVV10's least direct gap is weak: its Kane energy 2|p|²/m is 0.03 eV, as a mean over polarisations (0.03 across c and 0.04 along c). The first transition at that point whose mean Kane energy is 1 eV or more lies 0.74 eV higher.", "The polarisations' onsets lie close together: their spread, from where one reaches 1 per μm to where all do, is 0.03 eV.", "Up to 10 eV, the mean ε₂, smoothed by 0.1 eV, has peaks of 1.4 at 3.4 eV, 10 at 4.2 eV, 3.2 at 6.4 eV and 4.9 at 8.5 eV.", "The mean indices, the absorption, its onsets and the efficiency are from n and k averaged over the three principal polarisations, whose permittivities are the eigenvalues of the complex tensor. The electronic permittivity is the mean of those eigenvalues in the static limit, and so needn't be the mean index squared.", "Sunlight (AM1.5G) offers 1.7 mA/cm² above the band gap of 3.03 eV, of which a film 500 nm thick on a mirror, with no reflection at its front, absorbs 1.3. With only the radiative loss of a perfect absorber with that gap, a film's efficiency would be 3.3%.", "The order of its spins splits polarisations that the given structure makes alike, so the spread of the onsets is unsure, and the birefringence may owe something to that order.", "Spin–orbit coupling, which is left out, narrows the band gap by an estimated 0.94 eV, and may move the onsets by as much. The absorption at 589 nm could then be much stronger. The Abbe number would be lower, with the edge so near to blue light. A solar cell's efficiency could be far from this one.", "The remaining notes are on the crystal's structure and ground state.", "The magnetic order is undecided, since the lowest states are too close to rank with confidence. The spins lie 7.7 Å or more apart and hardly couple, so they would be paramagnetic at all but the lowest temperatures.", "The gap depends on the order: in r²SCAN+U+rVV10 and on the same k-points, another state, with a net moment of 3.0 μB per formula unit, has a gap that is 0.11 eV narrower.", "The ground state's band edges weren't searched for again with spin–orbit coupling, so its gap with that may be too wide."]}, "run_times": {"this_property": ["HSE06 single point with band energies (18 atoms, 12 k-points, bands at 5 k-points, spin-polarised): 2.8 min on 32 vCPUs (Intel Xeon).", "r²SCAN+U+rVV10 single point with independent-particle optics (18 atoms, 96 k-points, 279 bands, k·p interpolation between the k-points, spin-polarised): 12 min on 16 vCPUs (Intel Xeon).", "r²SCAN+U+rVV10 single point with independent-particle optics (18 atoms, 96 k-points, 1 k-point for the optics, 51 empty bands, spin-polarised): 4.6 min on 16 vCPUs (Intel Xeon).", "Together these used 6.0 vCPU-hours."]}}